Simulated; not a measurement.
{"formula": "Fe12CoGe3", "space_group": "Pm-3m", "property": "orbital make-up of the electronic states", "method": {"name": "r²SCAN, with Löwdin's projections of the states", "program": "our DFT code", "known_error": "In our tests on 61 crystals, our DFT code and VASP agreed within 0.05 eV on a centre and 1 point on a share nine times in ten, but another choice of orbitals often changes a share by 10 to 60% of itself, and typically moves a centre by 0.1 eV, or by 0.3 for an early metal's d and 0.7 for a metal's p."}, "notes": ["Our DFT code projects the states on free atoms' orbitals, made orthogonal by Löwdin's method, and our own script averages over energy, so counts and shares are approximate.", "A shell's centre is the mean energy of the middle 80% of its filled states, over all its element's atoms, and its marks are the means around their 10% and 90% points. Its count includes its share of the bonds, so a formally empty shell has one too.", "Energies are from the Fermi level, and states are counted down to −12 eV, or −17 for Ge 4s and Ge 4p. A shell may have gaps between its marks, so its centre is a mean and needn't be a level. Weight in a distant band can pull a mark far out, and the centre too.", "Densities of states are of both spins, and are converged to about 5%, except beside narrow peaks and in dips. Those at the Fermi level are averaged over about 0.1 eV, so beside a steep edge they take in its tail.", "The rest of the states lies in shells that aren't named, such as most elements' outer s, or in no orbital, as between the atoms. Most metals' empty p shells aren't projected on, so their neighbours' counts and shares take in part of that weight.", "The remaining notes are on the crystal's structure and ground state.", "r²SCAN puts the magnetic metals Cr, Fe and Co too low in energy beside many of their compounds, so one that has been made can seem unstable, most of all where that element is among its competing phases.", "r²SCAN can give a metal moments that are too large, or that the real one lacks, and can choose the wrong order."], "values": {"filled_shells": {"Fe 3d": {"electrons_per_atom": 6.8, "centre_eV": -2.73, "lower_mark_eV": -4.8, "upper_mark_eV": -0.9}, "Co 3d": {"electrons_per_atom": 7.7, "centre_eV": -3.32, "lower_mark_eV": -5.2, "upper_mark_eV": -1.9}, "Ge 4s": {"electrons_per_atom": 1.5, "centre_eV": -10.16, "lower_mark_eV": -11.6, "upper_mark_eV": -4.6}, "Ge 4p": {"electrons_per_atom": 3.4, "centre_eV": -4.71, "lower_mark_eV": -7.0, "upper_mark_eV": -1.5}}, "states_at_the_fermi_level_per_eV_per_atom": 0.68, "mean_states_per_eV_per_atom_in_ranges_from_the_fermi_level": {"−1.5 to 0 eV": 0.81, "−0.3 to 0 eV": 0.65, "0 to 0.3 eV": 0.74, "0 to 1.5 eV": 0.65}, "shares_at_the_fermi_level_percent": {"Fe 3d": 81, "Ge 4p": 7, "Ge 4s": 1, "Co 3d": 1, "the rest": 10}, "states_at_the_fermi_level_per_eV_per_atom_of_its_element": {"Fe 3d": 0.73, "Co 3d": 0.13, "Ge 4s": 0.043, "Ge 4p": 0.24}}, "structure": {"cell": {"a": 5.769}, "sites": [["Fe", "1a", 0, 0, 0], ["Fe", "3d", 0.5, 0, 0], ["Fe", "8g", 0.2476, 0.2476, 0.2476], ["Co", "1b", 0.5, 0.5, 0.5], ["Ge", "3c", 0, 0.5, 0.5]], "relaxed_in": "r²SCAN", "starting_structure": "a calculated one, made by putting other elements into a structure from the Materials Project or the Crystallography Open Database and relaxing it with the learned potential PET-OMat"}, "ground_state": {"method": "r²SCAN", "program": "our DFT code", "energy_above_hull_meV_per_atom": 64, "magnetic_order": "ferromagnetic"}, "notes_on_the_results": {"notes": ["Within 1.5 eV of the Fermi level the density of states, per eV and atom and averaged over about 0.1 eV, is highest (1.54) at the lower end of that range. Within 1.5 eV of the Fermi level it is lowest (0.40) at +1.35 eV."]}, "run_times": {"this_property": ["Our DFT code, r²SCAN single point with density of states (16 atoms, 6×6×6 k-mesh, 12×12×12 k-mesh for the density of states, spin-polarised): 41 s on 16 vCPUs (AMD EPYC)."]}}